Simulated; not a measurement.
{"formula": "HfTaFeCo", "space_group": "F-43m", "property": "Bader charges", "method": {"name": "r²SCAN, with Bader's analysis of the density", "program": "our DFT code", "known_error": "In our tests on over 100 crystals, our DFT code's and VASP's mean charges of an element differed by 0.01 e in the median, and by about 0.3 e at most, in perchlorates, where our DFT code's match a calculation with all the electrons."}, "notes": ["A Bader charge is not an oxidation state: in a salt it's usually smaller, and in an alloy it also counts how the atoms share the space.", "Our own script averages the atoms' charges, and gives any maximum of the density on a bond between two like atoms of a non-metal or metalloid to those atoms.", "Electrons between the atoms, as in an electride, count as an atom's unless the density has a maximum there.", "The values leave out spin–orbit coupling.", "The remaining notes are on the crystal's structure and ground state.", "r²SCAN puts the magnetic metals Cr, Fe and Co too low in energy beside many of their compounds, so one that has been made can seem unstable, most of all where that element is among its competing phases.", "r²SCAN can give a metal moments that are too large, or that the real one lacks, and can choose the wrong order."], "values": {"mean_charges_e": {"Hf": 1.42, "Ta": 0.72, "Fe": -1.08, "Co": -1.06}, "mean_basin_volumes_Å3": {"Hf": 13.1, "Ta": 15.9, "Fe": 15.7, "Co": 15.4}}, "structure": {"cell": {"a": 6.217}, "sites": [["Hf", "4a", 0, 0, 0], ["Ta", "4b", 0.5, 0.5, 0.5], ["Fe", "4c", 0.25, 0.25, 0.25], ["Co", "4d", 0.75, 0.75, 0.75]], "relaxed_in": "r²SCAN", "starting_structure": "a calculated one from the Alexandria database"}, "ground_state": {"method": "r²SCAN", "program": "our DFT code", "energy_above_hull_meV_per_atom": 86, "magnetic_order": "ferromagnetic"}, "run_times": {"this_property": ["Our DFT code, r²SCAN single point with Bader charges (4 atoms, 16×16×16 k-mesh, spin-polarised): 2.0 min on 4 vCPUs (Intel Xeon)."]}}